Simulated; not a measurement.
{"formula": "Ta3V3Rh2", "space_group": "Pmm2", "property": "orbital make-up of the electronic states", "method": {"name": "r²SCAN, with Löwdin's projections of the states", "program": "our DFT code", "known_error": "In our tests on 61 crystals, our DFT code and VASP agreed within 0.05 eV on a centre and 1 point on a share nine times in ten, but another choice of orbitals often changes a share by 10 to 60% of itself, and typically moves a centre by 0.1 eV, or by 0.3 for an early metal's d and 0.7 for a metal's p."}, "notes": ["Our DFT code projects the states on free atoms' orbitals, made orthogonal by Löwdin's method, and our own script averages over energy, so counts and shares are approximate.", "A shell's centre is the mean energy of the middle 80% of its filled states, over all its element's atoms, and its marks are the means around their 10% and 90% points. Its count includes its share of the bonds, so a formally empty shell has one too.", "Energies are from the Fermi level, and states are counted down to −12 eV, or −17 for Ta 5d and V 3d. A shell may have gaps between its marks, so its centre is a mean and needn't be a level. Weight in a distant band can pull a mark far out, and the centre too.", "Densities of states are of both spins, and are converged to about 5%, except beside narrow peaks and in dips. Those at the Fermi level are averaged over about 0.1 eV, so beside a steep edge they take in its tail.", "The rest of the states lies in shells that aren't named, such as most elements' outer s, or in no orbital, as between the atoms. Most metals' empty p shells aren't projected on, so their neighbours' counts and shares take in part of that weight.", "These states are calculated without spin–orbit coupling, which would split Ta 5d."], "structure": {"cell": {"a": 4.907, "b": 5.047, "c": 4.94}, "sites": [["Ta", "1a", 0, 0, 0], ["Ta", "2h", 0.5, 0.2507, 0.2623], ["V", "1a", 0, 0, 0.5022], ["V", "2f", 0.2494, 0.5, 0.7559], ["Rh", "1b", 0, 0.5, 0.2587], ["Rh", "1c", 0.5, 0, 0.7568]], "relaxed_in": "r²SCAN", "starting_structure": "a calculated one from the Open Quantum Materials Database"}, "values": {"filled_shells": {"Ta 5d": {"electrons_per_atom": 4.1, "centre_eV": -2.53, "lower_mark_eV": -4.8, "upper_mark_eV": -0.7}, "V 3d": {"electrons_per_atom": 3.9, "centre_eV": -1.7, "lower_mark_eV": -4.0, "upper_mark_eV": -0.5}, "Rh 4d": {"electrons_per_atom": 8.1, "centre_eV": -3.56, "lower_mark_eV": -4.8, "upper_mark_eV": -1.7}}, "states_at_the_fermi_level_per_eV_per_atom": 0.52, "mean_states_per_eV_per_atom_in_ranges_from_the_fermi_level": {"−1.5 to 0 eV": 1.03, "−0.3 to 0 eV": 0.51, "0 to 0.3 eV": 1.02, "0 to 1.5 eV": 1.03}, "shares_at_the_fermi_level_percent": {"V 3d": 52, "Ta 5d": 25, "Rh 4d": 14, "the rest": 9}, "states_at_the_fermi_level_per_eV_per_atom_of_its_element": {"Ta 5d": 0.35, "V 3d": 0.72, "Rh 4d": 0.28}}, "ground_state": {"method": "r²SCAN", "program": "our DFT code", "energy_above_hull_meV_per_atom": 66, "magnetic_order": "none"}, "notes_on_the_results": {"notes": ["Within 1.5 eV of the Fermi level the density of states, per eV and atom and averaged over about 0.1 eV, is highest (1.70) at the lower end of that range. Within 1.5 eV of the Fermi level it is lowest (0.47) at −0.10 eV."]}, "run_times": {"this_property": ["Our DFT code, r²SCAN single point with density of states (8 atoms, 7×7×7 k-mesh, 2,366-point k-mesh for the density of states): 26 s on 16 vCPUs (AMD EPYC)."]}}